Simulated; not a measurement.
{"formula": "Mg4RhPt", "space_group": "C2/m", "property": "optical response and colour of a metal", "method": {"name": "r²SCAN", "program": "dft", "known_error": "In our tests on 21 metals, its reflectance near 633 nm missed the measured one by 4 percentage points in the median, but by 19 to 28 in copper, TiN and AuAl₂, and in an earlier test by 38 in VN."}, "notes": ["The spectrum is that of independent particles, without local fields or spin–orbit coupling. The free electrons' damping isn't calculated, but taken as 0.1 eV. The transitions between bands are smeared by 0.1 eV, and their lifetimes, which would smooth peaks and dips, are left out.", "A reflectance is a flat surface's at normal incidence, and the colour is that of its mirror reflection in daylight. They and ε are means over polarisations. The film is free-standing and has that mean ε, and the sunlight is AM1.5G. The sphere is far smaller than the wavelength, and a value for a range is a mean over photon energy.", "The lowest plasmon is taken as the first energy at which ε₁ rises through zero with an ε₂ under 2, or under 5 if that zero is sharp. The strongest peak of energy loss can lie far higher. Over 8 eV ε₁ often grazes zero, so the plasmon can be many eV wide, and another zero could have counted. Its energy hasn't been tested against measurement."], "values": {"unscreened_plasma_energy_of_free_electrons_eV": 4.9, "least_unscreened_plasma_energy_over_polarisations_eV": 4.08, "polarisation_of_plasmon_and_onset": "in the direction in which the crystal conducts best", "lowest_plasmon_eV": 9.89, "interband_onset_eV": null, "reflectance_percent": {"450 nm": 51, "550 nm": 53, "633 nm": 61, "650 nm": 63}, "permittivity_at_633_nm": {"ε1": -7.8, "ε2": 13}, "interband_ε2": {"0.5 eV": 68, "0.75 eV": 42, "1 eV": 32, "1.25 eV": 25, "1.5 eV": 22, "2 eV": 12, "3 eV": 11, "5 eV": 4.7}, "plasmonic_quality_−ε1/ε2_at_633_nm": 0.61, "colour_CIELAB": {"L*": 78, "a*": 4, "b*": 3, "C*": 5}, "sunlight_absorbed_by_an_opaque_piece_percent": 36, "daylight_through_a_10_nm_film_percent": 33, "width_of_hyperbolic_range_eV": 0.0, "absorption_of_a_small_sphere_in_water_um2_per_um3": {"400 to 700 nm": 21, "700 to 1350 nm": 5.2}, "mean_interband_ε2_from_800_to_2500_nm": 35}, "structure": {"cell": {"a": 10.702, "b": 3.232, "c": 6.24, "beta": 106.96}, "sites": [["Mg", "4i", 0.3556, 0, 0.1749], ["Mg", "4i", 0.3565, 0, 0.6812], ["Rh", "2a", 0, 0, 0], ["Pt", "2c", 0, 0, 0.5]], "relaxed_in": "r²SCAN", "starting_structure": "a calculated one from the Alexandria database"}, "ground_state": {"method": "r²SCAN", "program": "dft", "energy_above_hull_meV_per_atom": 34, "magnetic_order": "none"}, "notes_on_the_results": {"notes": ["The free electrons' plasma energy is 4.90 eV (5.7 perpendicular to the bc plane, 4.8 along b and 4.1 along c). The plasmon is given for light polarised in the direction in which the crystal conducts best. With the transitions between bands, the lowest plasmon lies at 9.89 eV, where that polarisation's ε₁ rises through zero and ε₂, with the free electrons' part, is 1.5.", "For light polarised in the direction in which the crystal conducts best, the ε₂ of the transitions between bands is already over 1 at 0.3 eV, the lowest energy that is looked at, so no onset is given. A clear window, in which it stays under 1 just above the plasmon, is looked for only where the plasmon lies under 5 eV.", "At 633 nm, by axis, ε is −11 + 14i perpendicular to the bc plane, −7.3 + 13i along b and −5.3 + 12i along c. Depending on the polarisation, the reflectance runs from 56 to 67%, a contrast of 11 points.", "The absorption of a small sphere of it in water has no strong, clear peak between 0.5 and 5 eV, but rises to 112 μm² per μm³ by 5 eV. The sphere's plasmon needs ε₁ near −3.5 and a small ε₂.", "From 2.45 eV to 2.89 eV, ε₁ is negative for one polarisation and positive for another. But to count as hyperbolic it has to be larger in size than ε₂ in both, and no such range is 0.05 eV wide. Within that stretch it comes nearest at 2.64 eV, where ε is −4.5 + 13i perpendicular to the bc plane and 2.1 + 12i along c."]}, "run_times": {"this_property": ["r²SCAN single point with independent-particle optics (6 atoms, 600 k-points, 80 bands, k·p interpolation between the k-points): 74 s on 4 vCPUs (AMD EPYC)."]}}